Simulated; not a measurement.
{"formula": "Ba2TeSe5", "space_group": "Cm", "property": "Seebeck coefficient against doping and temperature", "of": {"carriers": "holes"}, "method": {"name": "Boltzmann equation at a constant relaxation time, on r²SCAN's bands with spin–orbit coupling and without rVV10", "program": "The DFT code and BoltzTraP2 26.3.1", "known_error": "In our tests on 18 doped crystals with gaps under 1 eV in r²SCAN, it missed 76 measured coefficients by 24 μV/K in the median, and nine in ten by under 100."}, "notes": ["Each mass is that of one parabolic band with as many holes and the same conductivity or Seebeck coefficient. Those are of the holes alone, and count the undoped crystal's own among them.", "While one sign of carrier conducts, the coefficient depends on how the relaxation time changes with energy, and not on its length. The second set of values has scattering in proportion to the density of states, which in doped crystals missed measurements by more, nearly always falling short, and sometimes had the wrong sign.", "The highest power factor is sought among the dopings of 10¹⁷ to 10²¹ per cm³ that give the coefficient the carriers' own sign, and leave the Fermi level within 0.5 eV of the gap.", "Doping only moves the Fermi level in the static crystal's bands, which is crude at 10²¹ per cm³. Phonon drag and polarons are left out, and whether the crystal can be so doped or so heated isn't calculated.", "The remaining notes are on the crystal's structure and ground state.", "Without spin–orbit coupling, a narrow gap in r²SCAN+rVV10 of a compound of Sb, Te, Hg or Tl can be too wide as well as too narrow."], "caution": "Some of these results are doubtful; see the notes after them.", "values": {"net_doping_per_cm3": [1e+18, 1e+19, 1e+20, 1e+21], "seebeck_coefficient_microvolt_per_K": {"300 K": [532, 338, 164, 43], "600 K": [591, 437, 246, 87], "900 K": [-21, 387, 298, 125]}, "seebeck_coefficient_with_scattering_by_density_of_states_microvolt_per_K": {"300 K": [415, 227, 93, 4], "600 K": [402, 349, 169, 25], "900 K": [-258, 156, 219, 57]}, "seebeck_coefficient_by_axis_microvolt_per_K": {"best conducting": {"300 K": [523, 330, 157, 40], "600 K": [583, 429, 238, 82], "900 K": [-9, 384, 291, 119]}, "second": {"300 K": [542, 348, 173, 45], "600 K": [597, 444, 252, 89], "900 K": [-42, 386, 302, 127]}, "third": {"300 K": [575, 379, 192, 60], "600 K": [620, 473, 280, 121], "900 K": [64, 441, 337, 160]}}, "conductivity_over_relaxation_time_1e18_per_ohm_m_s": {"300 K": [0.082, 0.8, 7.3, 48], "600 K": [0.066, 0.62, 5.9, 42], "900 K": [0.32, 0.56, 4.7, 36]}, "conductivity_over_relaxation_time_by_axis_1e18_per_ohm_m_s": {"best conducting": {"300 K": [0.14, 1.4, 12, 71], "600 K": [0.11, 1.0, 9.4, 62], "900 K": [0.49, 0.87, 7.2, 53]}, "second": {"300 K": [0.097, 0.96, 9.1, 65], "600 K": [0.084, 0.8, 7.7, 57], "900 K": [0.44, 0.75, 6.2, 49]}, "third": {"300 K": [0.0067, 0.068, 0.72, 6.6], "600 K": [0.0074, 0.07, 0.7, 6.4], "900 K": [0.039, 0.074, 0.64, 5.9]}}, "undoped_seebeck_coefficient_microvolt_per_K": {"300 K": 28, "600 K": -62, "900 K": -114}, "undoped_seebeck_coefficient_with_scattering_by_density_of_states_microvolt_per_K": {"300 K": -600, "600 K": -405, "900 K": -293}, "undoped_seebeck_coefficient_by_axis_microvolt_per_K": {"best conducting": {"300 K": 32, "600 K": -55, "900 K": -100}, "second": {"300 K": 51, "600 K": -69, "900 K": -136}, "third": {"300 K": -274, "600 K": -87, "900 K": -32}}, "undoped_conductivity_over_relaxation_time_1e18_per_ohm_m_s": {"300 K": 1.8e-05, "600 K": 0.022, "900 K": 0.33}, "undoped_conductivity_over_relaxation_time_by_axis_1e18_per_ohm_m_s": {"best conducting": {"300 K": 3e-05, "600 K": 0.036, "900 K": 0.5}, "second": {"300 K": 2.1e-05, "600 K": 0.028, "900 K": 0.45}, "third": {"300 K": 2e-06, "600 K": 0.0027, "900 K": 0.04}}, "undoped_carriers_of_each_sign_per_cm3": {"300 K": 100000000000000.0, "600 K": 1.5e+17, "900 K": 2.5e+18}, "fermi_level_below_the_valence_band_top_eV": {"300 K": [-0.08, -0.02, 0.05, 0.21], "600 K": [-0.24, -0.12, 0.0, 0.19], "900 K": [-0.35, -0.25, -0.07, 0.15]}, "conductivity_mass_in_electron_masses": {"300 K": [0.34, 0.35, 0.39, 0.59], "600 K": [0.45, 0.45, 0.47, 0.67], "900 K": [0.58, 0.58, 0.6, 0.79]}, "seebeck_mass_in_electron_masses": {"300 K": [1.3, 1.4, 1.5, 1.4], "600 K": [1.5, 1.5, 1.5, 1.5], "900 K": [1.6, 1.6, 1.6, 1.6]}, "highest_power_factor_over_relaxation_time_1e10_W_per_m_K2_s": {"300 K": 20, "600 K": 43, "900 K": 61}, "doping_at_that_power_factor_per_cm3": {"300 K": 1e+20, "600 K": 3e+20, "900 K": 5e+20}, "seebeck_coefficient_at_that_power_factor_microvolt_per_K": {"300 K": 144, "600 K": 164, "900 K": 172}, "gap_of_these_bands_eV": 0.61}, "structure": {"cell": {"a": 11.495, "b": 7.514, "c": 7.654, "beta": 131.79}, "sites": [["Ba", "2a", 0, 0, 0], ["Ba", "2a", 0.5001, 0, 0.4848], ["Te", "2a", 0.1786, 0, 0.7179], ["Se", "2a", 0.6748, 0, 0.2388], ["Se", "4b", 0.2477, 0.257, 0.9993], ["Se", "4b", 0.2557, 0.2514, 0.5007]], "relaxed_in": "r²SCAN+rVV10", "starting_structure": "a calculated one from the Alexandria database"}, "ground_state": {"method": "r²SCAN+rVV10", "program": "dft", "energy_above_hull_meV_per_atom": 30, "magnetic_order": "none"}, "notes_on_the_results": {"notes": ["The undoped crystal's own electrons and holes change the coefficient by 10 μV/K or more up to 10¹⁸ per cm³ at 600 K and up to 10¹⁹ at 900 K, and the second set's often at heavier doping and lower temperature too. Those values, of which some even have their sign reversed, hang on the gap, and on giving electrons and holes the same relaxation time. r²SCAN usually makes a gap too narrow. HSE06 gives these bands a gap of 0.99 eV.", "The bands have a gap of 0.61 eV, against a gap of 0.66 eV without spin–orbit coupling.", "Within 0.3 eV of their top, the valence bands have maxima at a point near k = (0.01, 0.04, 0) (one valley, in one spin–orbit branch), at the zone-boundary point k = (0.5, 0.5, −0.5) (2 valleys, 0.04 eV lower), at a point near k = (0.31, 0, 0.03) (2 valleys, in one spin–orbit branch, 0.25 eV lower) and at a point near k = (0.33, 0, 0) (2 valleys, in one spin–orbit branch, 0.29 eV lower). Here k is in the reciprocal axes of the conventional cell. Valleys with a barrier of under 15 meV between them count as one. Where the coupling parts the spins, a valley that is named for a point may lie beside it. Where two bands cross, the interpolation can make the crossing look like a valley.", "The sums count the calculated bands' states within 1.2 eV of the band edges, with BoltzTraP2's limit on the Fermi function's argument (fd._FD_XMAX) set to 60. For the second set, our script finds the mean squared velocity at each energy in bins of 0.005 meV, on up to eight randomly shifted k-meshes.", "BoltzTraP2 interpolated the bands from 724 k-points that symmetry leaves distinct, and misses further points near the edges by about 2 meV. As a check, the sums were repeated with those further points in the interpolation, with other random shifts. That changes the given tables of Seebeck coefficients and conductivities by 2% or less, with a coefficient's size taken as at least 86 μV/K and at most 500.", "The undoped values hang on the gap, and the coefficient above all on the assumption that electrons and holes have the same relaxation time. At 300 K the two sets disagree even in its sign, so the bands alone don't settle it. At 300 K they hold only for a perfect crystal, since a real one's defects can outnumber so few carriers.", "The values without an axis are for grains of all orientations side by side. In so low a symmetry the axes are the conductivity's principal ones, which are found anew at each doping and temperature. It can conduct under 5% as well along the third as it does at best, so the coefficient there is of little use, and a few carriers of the other sign can set it."]}, "run_times": {"this_property": ["r²SCAN single point, 2 runs (8 atoms): 17 s (36 k-points) and 40 s (180 k-points) on 4 vCPUs (AMD EPYC).", "r²SCAN single point with band energies (8 atoms, 100 k-points, bands at 171 k-points): 21 s on 16 vCPUs (AMD EPYC).", "r²SCAN single point with band energies, 3 runs (8 atoms, 100 k-points): from 17 s (bands at 6 k-points) to 27 s (bands at 28 k-points) on 4 vCPUs (AMD EPYC), summing to 67 s.", "r²SCAN+SOC single point with band energies, 4 runs (8 atoms, 72 k-points): from 50 s (bands at 55 k-points) to 1.8 min (bands at 261 k-points) on 16 vCPUs, summing to 5.1 min.", "BoltzTraP2, band interpolation and Boltzmann transport, 2 runs (8 atoms, 12 bands): 39 s (724 irreducible k-points) and 39 s (752 irreducible k-points) on 4 vCPUs (Intel Xeon).", "BoltzTraP2, band interpolation and search for valleys (8 atoms, 12 bands, 724 irreducible k-points): 28 s on 4 vCPUs (AMD EPYC).", "Together these used 1.7 vCPU-hours."]}}